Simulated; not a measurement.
{"formula": "KTl2CeCl6", "space_group": "P2_1/c", "property": "band gap", "method": {"name": "HSE06, without phonons or spin–orbit coupling", "program": "dft", "known_error": "We have no test on such magnets, and in our tests on 44 magnetic insulators of 3d metals HSE06 missed the measured gap by 0.7 eV on average."}, "notes": ["Spin–orbit coupling, which is left out, may narrow this gap.", "In our tests on 202 insulators with thallium, it took 0.15 eV off the gap in the median, and up to 1.0.", "The remaining notes are on the crystal's structure and ground state.", "r²SCAN+U can choose the wrong magnetic order, or give one to a crystal that really has none."], "caution": "The crystal's structure or ground state is in some doubt; see the notes after the results.", "structure": {"cell": {"a": 7.443, "b": 8.206, "c": 12.775, "beta": 122.27}, "sites": [["K", "2a", 0, 0, 0], ["Tl", "4e", 0.2074, 0.0765, 0.7368], ["Ce", "2d", 0.5, 0, 0.5], ["Cl", "4e", 0.1438, 0.1699, 0.4541], ["Cl", "4e", 0.2566, 0.7182, 0.423], ["Cl", "4e", 0.3978, 0.0604, 0.2611]], "relaxed_in": "r²SCAN+U (U = 1 eV on Ce)", "starting_structure": "a calculated one from the Alexandria database"}, "values": {"band_gap_eV": 4.67, "gap_type": "direct", "valence_top_at": "Γ", "conduction_bottom_at": "Γ", "least_direct_gap_eV": 4.67, "band_gap_with_spin_orbit_eV": null, "sizes_of_the_largest_moments_within_atomic_spheres_μB": {"Ce": 0.98}}, "ground_state": {"method": "r²SCAN+U", "program": "dft", "energy_above_hull_meV_per_atom": 26, "band_gap_eV": 2.17, "band_gap_with_spin_orbit_eV": 2.08, "magnetic_order": "ferromagnetic", "kind_of_order_is_decided_in_this_method": false}, "notes_on_the_results": {"notes": ["Both edges belong to the majority spin.", "HSE06 with spin–orbit coupling isn't set up here for magnets. The change that the coupling makes in r²SCAN+U would leave a gap of 4.58 eV, but what it does to this partly filled shell there needn't hold in HSE06.", "The remaining notes are on the crystal's structure and ground state.", "The magnetic order is undecided, since the lowest states are too close to rank with confidence. The spins lie 7.4 Å or more apart and hardly couple, so they would be paramagnetic at all but the lowest temperatures."]}, "run_times": {"this_property": ["HSE06 single point with band energies (20 atoms, 12 k-points, bands at 8 k-points, spin-polarised): 13 min on 32 vCPUs (Intel Xeon)."]}}